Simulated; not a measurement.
{"formula": "HfSb", "space_group": "P6_3/mmc", "property": "electric field gradients and quadrupole couplings", "method": {"name": "r²SCAN", "program": "dft", "known_error": "In our tests on 74 crystals, 83 quadrupole couplings of various elements lay typically 10% from the measured ones, and within 25% four times in five, though small ones can be far off."}, "notes": ["The gradients are for atoms at rest. Vzz is the tensor's principal value of largest size. A coupling is the size of eQVzz/h, for the isotope's tabulated quadrupole moment Q (Stone, IAEA, INDC(NDS)-0833, 2021).", "Spin–orbit coupling is left out, which can move the gradients at and beside Hf and Sb. In our tests it moved some heavy elements' by next to nothing, and Bi's in Bi₂Se₃ by over half."], "caution": "Some of these results are doubtful; see the notes after them.", "values": {"sites": {"Hf": {"Vzz_1e21_V_per_m2": -27.2, "asymmetry": 0.0, "isotope": "177Hf", "quadrupole_coupling_size_MHz": 2217, "highest_NQR_line_MHz": 475}, "Sb": {"Vzz_1e21_V_per_m2": 1.95, "asymmetry": 0.0, "Vzz_axis": "along c", "isotope": "121Sb", "quadrupole_coupling_size_MHz": 25.6, "highest_NQR_line_MHz": 7.67}}}, "structure": {"cell": {"a": 4.193, "c": 6.524}, "sites": [["Hf", "2a", 0, 0, 0], ["Sb", "2c", "1/3", "2/3", 0.25]], "relaxed_in": "r²SCAN", "starting_structure": "a calculated one from the Alexandria database"}, "ground_state": {"method": "r²SCAN", "program": "dft", "energy_above_hull_meV_per_atom": 31, "magnetic_order": "none"}, "notes_on_the_results": {"notes": ["By Löwdin's projections, Sb's p orbital along the axis of Vzz holds 1.27 electrons, and the two across it 1.26 each on average. These counts move charge from anions to cations, so they compare only between sites with like neighbours, and to about 0.03 electron. In our tests an imbalance of under 0.2 electron followed the gradient poorly.", "At Hf, a coarser mesh of k-points may change the gradient by up to a quarter, or by 0.04 × 10²¹ V/m² where it is small.", "The remaining notes are on the crystal's structure and ground state.", "The crystal lies 31 meV per atom above another structure of this formula, one from the Materials Project in space group Cmcm."]}, "run_times": {"this_property": ["r²SCAN single point with electric field gradients (4 atoms, 12,393 k-points): 10 s on 16 vCPUs (AMD EPYC).", "r²SCAN single point with electric field gradients (4 atoms, 5,200 k-points): 44 s on 4 vCPUs (Intel Xeon).", "r²SCAN single point (4 atoms, 2,560 k-points): 30 s on 4 vCPUs (Intel Xeon).", "Together these used 7.6 vCPU-minutes."]}}